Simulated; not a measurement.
{"formula": "Hf3MnPt12", "space_group": "P4/mmm", "property": "plasma frequency and Fermi velocity", "method": {"name": "r²SCAN", "program": "The DFT code and BoltzTraP2 26.3.1", "known_error": "In our tests on 28 metals, its plasma frequencies missed the measured ones by 13% in the median and were mostly too high, most of all in the magnets Fe and FeSn, at 1.7 and 2.6 times the measured."}, "notes": ["BoltzTraP2 interpolated the bands from 3570 irreducible k-points. The sums over the Fermi surface are at 300 K, without spin–orbit coupling. The plasma frequency is Drude's, unscreened. All electrons are taken to have one mean free path λ, which isn't calculated. Correlations that make electrons heavier are left out.", "These are the figures of the magnetic order that is given, and can change much with that order.", "The remaining notes are on the crystal's structure and ground state.", "r²SCAN can give a metal moments that are too large, or that the real one lacks, and can choose the wrong order."], "caution": "The crystal's structure or ground state is in some doubt; see the notes after the results.", "structure": {"cell": {"a": 3.99, "c": 15.904}, "sites": [["Hf", "1a", 0, 0, 0], ["Hf", "2g", 0, 0, 0.2558], ["Mn", "1b", 0, 0, 0.5], ["Pt", "1c", 0.5, 0.5, 0], ["Pt", "1d", 0.5, 0.5, 0.5], ["Pt", "2h", 0.5, 0.5, 0.2511], ["Pt", "4i", 0, 0.5, 0.1259], ["Pt", "4i", 0, 0.5, 0.3772]], "relaxed_in": "r²SCAN", "starting_structure": "a calculated one from the Alexandria database"}, "values": {"plasma_frequency_eV": 3.17, "rms_fermi_velocity_1e5_m_per_s": 3.84, "resistivity_times_mean_free_path_1e-16_ohm_m2": 22.1, "lowest_plasma_frequency_eV": 2.44, "highest_plasma_frequency_eV": 3.48, "resistivity_times_mean_free_path_along_best_axis_1e-16_ohm_m2": 18.4, "resistivity_times_mean_free_path_along_worst_axis_1e-16_ohm_m2": 36.6, "spin_polarisation_of_current_percent": 5}, "ground_state": {"method": "r²SCAN", "program": "dft", "energy_above_hull_meV_per_atom": 0, "magnetic_order": "ferromagnetic", "kind_of_order_is_decided_in_this_method": false}, "notes_on_the_results": {"notes": ["The plasma frequency is 3.48 eV in the ab plane and 2.44 along c, with a root mean square of 3.17.", "The resistivity times λ is 18.4 × 10⁻¹⁶ Ω m² in the ab plane and 36.6 along c, with a harmonic mean of 22.1.", "The mean plasma frequency is 2.30 eV for the majority spin and 2.18 eV for the minority spin, which add in squares. In these sums the two spins have 0.23 and 0.18 states per eV and atom, with root-mean-square velocities of 3.71 and 4.00 × 10⁵ m/s. With one relaxation time, the current's spin polarisation is 5%, in favour of the majority spin.", "The remaining notes are on the crystal's structure and ground state.", "The magnetic order is undecided, since the lowest states are too close to rank with confidence."]}, "run_times": {"this_property": ["r²SCAN single point with band energies, 27 runs (16 atoms, 1,152 k-points, spin-polarised): from 69 s (bands at 40 k-points) to 2.5 min (bands at 320 k-points) on 16 vCPUs, summing to 49 min.", "BoltzTraP2, band interpolation and Boltzmann transport, 5 runs (16 atoms, 21 bands): from 6 s (40 irreducible k-points) to 21 s (1,309 irreducible k-points) on 4 vCPUs (AMD EPYC), summing to 57 s.", "BoltzTraP2, band interpolation and Boltzmann transport (16 atoms, 21 bands, 3,570 irreducible k-points): 71 s on 32 vCPUs (Intel Xeon).", "Together these used 14 vCPU-hours."]}}